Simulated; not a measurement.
{"formula": "Fe2InO4", "space_group": "Cm", "property": "band gap", "method": {"name": "HSE06, without phonons or spin–orbit coupling", "program": "dft", "known_error": "In our tests on 44 magnetic insulators of 3d metals, HSE06 missed the measured gap, mostly an edge of absorption, by 0.7 eV on average, and was usually too wide."}, "notes": ["Whether the gap is direct is judged in the zone of the magnetic cell, which is twice as large as the crystal's primitive cell and folds its bands.", "HSE06 can hold up moments and open a false gap in a compound that is really a metal, as many with one d electron or a mixed valence are.", "HSE06 with spin–orbit coupling isn't set up here for magnets.", "Spin–orbit coupling, which is left out, may change this gap.", "The remaining notes are on the crystal's structure and ground state.", "r²SCAN+U can choose the wrong magnetic order, or give one to a crystal that really has none.", "With a U, an order of the d orbitals can distort a crystal far more than it really does."], "caution": "The crystal's structure or ground state is in some doubt; see the notes after the results.", "structure": {"cell": {"a": 10.662, "b": 6.124, "c": 6.237, "beta": 125.6}, "sites": [["Fe", "2a", 0, 0, 0], ["Fe", "2a", 0.001, 0, 0.4906], ["Fe", "4b", 0.2479, 0.2623, 0.4939], ["In", "2a", 0.366, 0, 0.1043], ["In", "2a", 0.6183, 0, 0.8717], ["O", "2a", 0.235, 0, 0.2507], ["O", "2a", 0.2352, 0, 0.6994], ["O", "2a", 0.7611, 0, 0.7471], ["O", "2a", 0.7643, 0, 0.2762], ["O", "4b", 0.0133, 0.2345, 0.2418], ["O", "4b", 0.4838, 0.2756, 0.7418]], "relaxed_in": "r²SCAN+U (U = 2.5 eV on Fe)", "starting_structure": "a guess, made by putting other elements into a known structure and scaling its cell"}, "values": {"band_gap_eV": 0.65, "gap_type": "indirect", "least_direct_gap_eV": 0.99, "band_gap_with_spin_orbit_eV": null, "sizes_of_the_largest_moments_within_atomic_spheres_μB": {"Fe": 4.05, "O": 0.2}}, "ground_state": {"method": "r²SCAN+U", "program": "dft", "energy_above_hull_meV_per_atom": 61, "band_gap_eV": 0.29, "magnetic_order": "antiferromagnetic"}, "notes_on_the_results": {"notes": ["The remaining notes are on the crystal's structure and ground state.", "The crystal's relaxation began in space group Fd-3m with 14 atoms in the primitive cell, and didn't keep that symmetry.", "Started from a learned potential's guess instead, DFT relaxes the crystal into another form, with space group C2/c and 11.87 Å³ per atom, which is 5 meV per atom lower.", "Another structure of this formula, one from the Materials Project in space group C2/m, lies 12 meV per atom below the crystal.", "The lowest calculated mixture of competing phases rests on the fitted energy of Fe, with which that metal's compounds are usually off by 0.1 eV for each of its atoms, and seldom by over 0.3. Alloys and other metal-rich compounds of Fe are left out in r²SCAN+U, and one of them might lower the mixture."]}, "run_times": {"this_property": ["HSE06 single point with band energies, 3 runs (28 atoms, 24 k-points, spin-polarised): from 75 s (bands at 5 k-points) to 2.5 min (bands at 4 k-points) on 16 vCPUs, summing to 6.1 min.", "PBEsol+U single point, 2 runs (28 atoms, 8 k-points, spin-polarised): 19 to 49 s each on 4 vCPUs (Intel Xeon).", "PBEsol+U search for the lowest filling of the orbitals (28 atoms, 8 k-points, spin-polarised, light settings): 9.0 min on 4 vCPUs (Intel Xeon).", "Together these used 2.3 vCPU-hours."]}}